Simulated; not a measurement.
{"formula": "SrTa4O11", "space_group": "P6_322", "property": "core-level binding energy in X-ray photoemission", "of": {"line": "O 1s"}, "method": {"name": "HSE06 without the valence electrons' spin–orbit coupling, with a core electron taken out of one atom in a supercell of 96 atoms, and the valence electrons relaxed (ΔSCF)", "program": "dft", "known_error": "In our tests without moments, this calculation in HSE06 missed 25 measured lines of B to Ti by 0.45 eV on average, mostly on the low side."}, "notes": ["The hole leaves the supercell charged. The DFT code adds 0.40 eV for its periodic images, with the electrons' permittivity of 4.7 to 5.0 that it gives in r²SCAN.", "Counted from the valence band's top, an energy tells as much of that top as of the atom's charge, and a spectrum that is counted from the Fermi level would lie higher.", "The sites of O are numbered as the structure lists them, and a value without a site is the mean over its atoms.", "The energies are the calculation's own, with no measured line to set their scale. In the supercell, the DFT code's search for a lower state of the electrons was off. Satellites, vibrations and surfaces are left out.", "The remaining notes are on the crystal's structure and ground state.", "In a wide-gap oxide of Ti, V, Nb, Ta, Mo or W, the gap in r²SCAN is typically 0 to 15% below the measured edge of absorption, by our tests.", "With spin–orbit coupling a gap in r²SCAN is usually too narrow, so it needn't be nearer the real one than the gap without."], "values": {"binding_energy_from_the_valence_band_top_eV": 526.43, "binding_energy_from_the_valence_band_top_by_site_eV": {"O1": 526.79, "O2": 526.4, "O3": 526.33}, "counted_from": "the valence band's top"}, "structure": {"cell": {"a": 6.263, "c": 12.356}, "sites": [["Sr", "2c", "1/3", "2/3", 0.25], ["Ta", "2d", "1/3", "2/3", 0.75], ["Ta", "6g", 0.6433, 0, 0], ["O", "4f", "1/3", "2/3", 0.0342], ["O", "6g", 0.2448, 0, 0], ["O", "12i", 0.0624, 0.4343, 0.6542]], "relaxed_in": "r²SCAN", "starting_structure": "a measured one from the Crystallography Open Database"}, "ground_state": {"method": "r²SCAN", "program": "dft", "energy_above_hull_meV_per_atom": 0, "magnetic_order": "none"}, "notes_on_the_results": {"notes": ["The same calculation in plain r²SCAN gives a mean of 527.80 eV. Part of that difference is the core's own, and alike in all of the element's crystals."]}, "run_times": {"this_property": ["HSE06 single point (32 atoms, 24 k-points): 64 s on 16 vCPUs (AMD EPYC).", "r²SCAN DFPT permittivity and Born charges with their ground state (32 atoms, 32 k-points, 32-point k-mesh for the field's response in a reduced basis): 1.9 min on 16 vCPUs (AMD EPYC).", "pydefect, image-charge correction: 2 s on 4 vCPUs (AMD EPYC).", "HSE06 ΔSCF core-level binding energy from a ground state and a spin-polarised core-hole run, 3 runs (96 atoms, 2×2×2 k-mesh): 38 to 70 min each on 32 vCPUs (Intel Xeon), summing to 2.6 h.", "r²SCAN single point (32 atoms, 24 k-points): 20 s on 4 vCPUs (Intel Xeon).", "r²SCAN ΔSCF core-level binding energy from a ground state and a spin-polarised core-hole run, 3 runs (96 atoms, 2×2×2 k-mesh): 56 to 99 s each on 16 vCPUs (AMD EPYC), summing to 3.8 min.", "Together these used 87 vCPU-hours."]}}